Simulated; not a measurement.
{"formula": "Cd5TeS4", "space_group": "R3m", "property": "Pockels effect", "method": {"name": "r²SCAN perturbation theory for χ⁽²⁾, the Raman tensors and the Born charges, and r²SCAN+rVV10 finite displacements for the vibrations at Γ, in a clamped cell at 0 K and at low optical frequency", "program": "The DFT code, with our own scripts for combining those by Veithen, Gonze and Ghosez's formula", "known_error": "The error of these figures isn't known, since our tests against measurement counted no such run."}, "notes": ["The remaining notes are on the crystal's structure and ground state.", "With spin–orbit coupling a gap in r²SCAN+rVV10 is usually too narrow, so it needn't be nearer the real one than the gap without."], "caution": "Some of these results are doubtful; see the notes after them.", "values": {"largest_r_pm_per_V": null, "largest_n3r_pm_per_V": null, "largest_n3r_over_the_permittivity_along_the_field_pm_per_V": null}, "structure": {"cell": {"a": 4.226, "c": 51.896}, "sites": [["Cd", "3a", 0, 0, 0], ["Cd", "3a", 0, 0, 0.1909], ["Cd", "3a", 0, 0, 0.3966], ["Cd", "3a", 0, 0, 0.5883], ["Cd", "3a", 0, 0, 0.7938], ["Te", "3a", 0, 0, 0.6425], ["S", "3a", 0, 0, 0.0485], ["S", "3a", 0, 0, 0.2399], ["S", "3a", 0, 0, 0.4456], ["S", "3a", 0, 0, 0.8427]], "relaxed_in": "r²SCAN+rVV10", "starting_structure": "a calculated one from the Alexandria database"}, "ground_state": {"method": "r²SCAN+rVV10", "program": "dft", "energy_above_hull_meV_per_atom": 33, "magnetic_order": "none"}, "notes_on_the_results": {"notes": ["This run failed a check, so its figures are only in these notes, as calculated, and aren't given as values. In r²SCAN+rVV10 the gap is only 0.15 eV, under our limit of 0.3 eV, below which a response of third order may be far off. In r²SCAN+rVV10 the least direct gap is only 0.15 eV, under our limit of 0.7 eV, below which a response of third order depends strongly on the gap, and may not be converged. In r²SCAN+rVV10 the least direct gap is only 0.15 eV, under our limit of 0.3 eV, below which the response to a field may not be converged.", "The electrons' response keeps r²SCAN's own gap, which is about 0.2 eV on its k-mesh, though a mesh can miss the band edges. The cell is clamped, as above its acoustic resonances, so the part that a piezoelectric strain adds is left out.", "r in pm/V, with its electrons' and its ions' parts in brackets, and x along a and z along c: r₅₁ = −12.0 (−12.0, +0.01), r₃₃ = −9.42 (−9.14, −0.28), r₁₃ = −7.01 (−10.9, +3.90), r₂₂ = +0.45 (+0.97, −0.52), and symmetry gives the rest.", "The largest coefficient for any polarisation of the light and direction of the field is 14.8 pm/V, for light polarised at θ = 44° from z and φ = 30° from x, and a field at θ = 56° from z and φ = 30° from x. The clamped permittivity along that field is 10.0.", "Of that coefficient, taken as positive, the electrons give +15.9 pm/V and the ions −1.17. The ions' largest parts come from the vibrations at 127 cm⁻¹ (−1.05 pm/V, with its kinetic energy 95% on Cd), 81 cm⁻¹ (−0.67 pm/V, with 84% on Cd and 16% on S) and 155 cm⁻¹ (−0.41 pm/V, with 51% on Cd and 49% on Te).", "The electrons' refractive index n at low frequency is 2.577 for light polarised across c and 2.456 along it. A field E changes the refractive index n by −n³rE/2.", "The product n³r reaches 235 pm/V, for about the same light and field as r.", "The ratio of n³r to the clamped permittivity along the field reaches 23.4 pm/V, for about the same light and field as r.", "Spin–orbit coupling, which this response leaves out, closes the crystal's calculated gap, and if it closes the real one these values don't hold.", "The remaining notes are on the crystal's structure and ground state.", "Another structure of this formula, one from the Materials Project in space group I-4m2, lies 10 meV per atom below the crystal.", "In r²SCAN+rVV10, a gap as narrow as this crystal's is often half the real one, or less."]}, "run_times": {"this_property": ["r²SCAN DFPT Raman tensors and χ⁽²⁾ with their ground state (10 atoms, 49 k-points, 1,323-point k-mesh for the density and further k-points of its own for the field's response): 21 min on 16 vCPUs (AMD EPYC).", "r²SCAN+rVV10 finite-difference Γ-point phonons with their ground state (10 atoms, 169 k-points): 2.1 min on 16 vCPUs (AMD EPYC).", "r²SCAN DFPT permittivity and Born charges with their ground state (10 atoms, 169 k-points, 2,888-point k-mesh for the density and further k-points of its own for the field's response): 1.9 min on 16 vCPUs (AMD EPYC).", "Together these used 6.8 vCPU-hours."]}}